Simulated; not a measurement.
{"formula": "SrPtTe", "space_group": "P6_3/mmc", "property": "optical response and colour of a metal", "method": {"name": "r²SCAN+rVV10", "program": "dft", "known_error": "In our tests on 21 metals, its reflectance near 633 nm missed the measured one by 4 percentage points in the median, but by 19 to 28 in copper, TiN and AuAl₂, and in an earlier test by 38 in VN."}, "notes": ["The spectrum is that of independent particles, without local fields or spin–orbit coupling. The free electrons' damping isn't calculated, but taken as 0.1 eV. The transitions between bands are smeared by 0.1 eV, and their lifetimes, which would smooth peaks and dips, are left out.", "A reflectance is a flat surface's at normal incidence, and the colour is that of its mirror reflection in daylight. They and ε are means over polarisations. The film is free-standing and has that mean ε, and the sunlight is AM1.5G. The sphere is far smaller than the wavelength, and a value for a range is a mean over photon energy."], "caution": "Some of these results are doubtful; see the notes after them.", "structure": {"cell": {"a": 4.586, "c": 8.585}, "sites": [["Sr", "2a", 0, 0, 0], ["Pt", "2c", "1/3", "2/3", 0.25], ["Te", "2d", "1/3", "2/3", 0.75]], "relaxed_in": "r²SCAN+rVV10", "starting_structure": "a calculated one from the Alexandria database"}, "values": {"unscreened_plasma_energy_of_free_electrons_eV": null, "polarisation_of_plasmon_and_onset": "none, as they are those of the mean ε", "lowest_plasmon_eV": null, "interband_onset_eV": null, "reflectance_percent": {"450 nm": 36, "550 nm": 42, "633 nm": 45, "650 nm": 44}, "permittivity_at_633_nm": {"ε1": 16, "ε2": 16}, "interband_ε2": {"0.5 eV": 8.5, "0.75 eV": 9.9, "1 eV": 9.5, "1.25 eV": 6.5, "1.5 eV": 5.3, "2 eV": 16, "3 eV": 9.4, "5 eV": 5.2}, "colour_CIELAB": {"L*": 71, "a*": 1, "b*": 6, "C*": 6}, "sunlight_absorbed_by_an_opaque_piece_percent": 62, "daylight_through_a_10_nm_film_percent": 29, "width_of_hyperbolic_range_eV": 0.0, "absorption_of_a_small_sphere_in_water_um2_per_um3": {"400 to 700 nm": 12, "700 to 1350 nm": 3.0}, "mean_interband_ε2_from_800_to_2500_nm": 8.1}, "ground_state": {"method": "r²SCAN+rVV10", "program": "dft", "energy_above_hull_meV_per_atom": 140, "magnetic_order": "none"}, "notes_on_the_results": {"notes": ["In this method it is a semimetal, whose few free carriers depend on how the Fermi level is smeared. Their plasma energy comes out about 1.2 eV (1.4 across c and 0.4 along c), which is too rough to count as a value, and the plasmon gets none either.", "Up to 8 eV, the mean ε₂ of the transitions between bands has local peaks of 16 at 2.1 eV, 11 at 3.8 eV and 10 at 7.2 eV. It is already over 1 at 0.3 eV, the lowest energy that is looked at, so no onset is given.", "The absorption of a small sphere of it in water has no strong, clear peak between 0.5 and 5 eV, but rises to 61 μm² per μm³ by 5 eV. The sphere's plasmon needs ε₁ near −3.5 and a small ε₂.", "From 7.20 eV to 8 eV, the highest that is looked at, ε₁ is negative for one polarisation and positive for another, and that is the widest of several such stretches. But to count as hyperbolic it has to be larger in size than ε₂ in both, and no such range is 0.05 eV wide. Within that stretch it comes nearest at 7.92 eV, where ε is −2.8 + 4.0i across c and 1.3 + 4.3i along c."]}, "run_times": {"this_property": ["r²SCAN+rVV10 single point with independent-particle optics (6 atoms, 500 k-points, 108 bands, k·p interpolation between the k-points): 78 s on 4 vCPUs (Intel Xeon)."]}}